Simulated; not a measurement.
{"formula": "AgV2S4", "space_group": "P3m1", "property": "orbital make-up of the electronic states", "method": {"name": "r²SCAN+rVV10, with Löwdin's projections of the states", "program": "our DFT code", "known_error": "In our tests on 61 crystals, our DFT code and VASP agreed within 0.05 eV on a centre and 1 point on a share nine times in ten, but another choice of orbitals often changes a share by 10 to 60% of itself, and typically moves a centre by 0.1 eV, or by 0.3 for an early metal's d and 0.7 for a metal's p."}, "notes": ["Our DFT code projects the states on free atoms' orbitals, made orthogonal by Löwdin's method, and our own script averages over energy, so counts and shares are approximate.", "A shell's centre is the mean energy of the middle 80% of its filled states, over all its element's atoms, and its marks are the means around their 10% and 90% points. Its count includes its share of the bonds, so a formally empty shell has one too.", "Energies are from the Fermi level, and states are counted down to −12 eV, or −17 for V 3d and S 3p. A shell may have gaps between its marks, so its centre is a mean and needn't be a level. Weight in a distant band can pull a mark far out, and the centre too.", "Densities of states are of both spins, and are converged to about 5%, except beside narrow peaks and in dips. Those at the Fermi level are averaged over about 0.1 eV, so beside a steep edge they take in its tail.", "The rest of the states lies in shells that aren't named, such as most elements' outer s, or in no orbital, as between the atoms. Most metals' empty p shells aren't projected on, so their neighbours' counts and shares take in part of that weight.", "The remaining notes are on the crystal's structure and ground state.", "Without a U, r²SCAN+rVV10 can turn an insulating sulfide or selenide with moments into a metal, as r²SCAN did GaV₄S₈ in our tests, though most such metals had no gap in HSE06 either.", "r²SCAN+rVV10 can give a metal moments that are too large, or that the real one lacks, and can choose the wrong order."], "caution": "The crystal's structure or ground state is in some doubt; see the notes after the results.", "structure": {"cell": {"a": 3.227, "c": 13.176}, "sites": [["Ag", "1a", 0, 0, 0], ["V", "1a", 0, 0, 0.2622], ["V", "1b", "1/3", "2/3", 0.7069], ["S", "1a", 0, 0, 0.5989], ["S", "1a", 0, 0, 0.8168], ["S", "1b", "1/3", "2/3", 0.15], ["S", "1b", "1/3", "2/3", 0.3702]], "relaxed_in": "r²SCAN+rVV10", "starting_structure": "a calculated one, made by putting other elements into a structure from the Materials Project or the Crystallography Open Database and relaxing it with the learned potential PET-OMat"}, "values": {"filled_shells": {"Ag 4d": {"electrons_per_atom": 9.8, "centre_eV": -4.65, "lower_mark_eV": -6.1, "upper_mark_eV": -3.1}, "V 3d": {"electrons_per_atom": 3.9, "centre_eV": -2.47, "lower_mark_eV": -6.9, "upper_mark_eV": -0.4}, "S 3p": {"electrons_per_atom": 4.5, "centre_eV": -3.78, "lower_mark_eV": -6.3, "upper_mark_eV": -1.7}}, "states_at_the_fermi_level_per_eV_per_atom": 0.3, "mean_states_per_eV_per_atom_in_ranges_from_the_fermi_level": {"−1.5 to 0 eV": 0.37, "−0.3 to 0 eV": 0.31, "0 to 0.3 eV": 0.33, "0 to 1.5 eV": 0.38}, "shares_at_the_fermi_level_percent": {"V 3d": 81, "S 3p": 13, "Ag 4d": 1, "the rest": 5}, "states_at_the_fermi_level_per_eV_per_atom_of_its_element": {"Ag 4d": 0.011, "V 3d": 0.85, "S 3p": 0.071}}, "ground_state": {"method": "r²SCAN+rVV10", "program": "our DFT code", "energy_above_hull_meV_per_atom": 36, "magnetic_order": "antiferromagnetic"}, "notes_on_the_results": {"notes": ["Within 1.5 eV of the Fermi level the density of states, per eV and atom and averaged over about 0.1 eV, is highest (0.86) at −0.60 eV. It stays above half of that from −0.78 to −0.43 eV. Unaveraged, it is under 0.002, as in a gap or a very light band, from about −1.08 to −0.88 eV.", "The remaining notes are on the crystal's structure and ground state.", "In its magnetic order, a distortion strains the crystal by up to 0.6% and shifts atoms by up to 0.05 Å, which is averaged out in the structure that is given."]}, "run_times": {"this_property": ["Our DFT code, r²SCAN+rVV10 single point with density of states (14 atoms, 231 k-points, 1,200-point k-mesh for the density of states, spin-polarised): 3.9 min on 16 vCPUs (AMD EPYC)."]}}